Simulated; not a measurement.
{"formula": "TbVO4", "space_group": "I4_1/amd", "property": "lattice thermal conductivity", "of": {"temperature_K": 300}, "method": {"name": "the phonons' Boltzmann equation with three-phonon, four-phonon and isotope scattering, and wave-like tunnelling between branches, on forces from r²SCAN", "program": "Our DFT code, phono3py 4.13 and FourPhonon 1.3, with our own scripts for the force constants", "known_error": "In our test of r²SCAN near 300 K on 44 crystals that are bonded in three dimensions, it lay typically 13% above single crystals' measured values and 50% above polycrystals', and one in ten was off by a factor of 2."}, "notes": ["The conductivity is a mean over directions, for the perfect lattice as it is at 0 K, whether or not that survives to this temperature.", "The force constants were fitted to the forces in 76 randomly displaced supercells, with Born charges found by perturbation theory in our DFT code with r²SCAN.", "The strongest bonds set the cubic forces' share, which says little of a loosely held atom.", "The carriers' medians are weighted by the heat that each mode carries, and that of the free path needn't be the product of the other two. These medians follow whichever modes still carry the heat, so more scattering can raise them.", "Branches are counted from the lowest at each wavevector.", "The phonons' mesh has 686 wavevectors, and a listed mode's share of the heat is that of all its equivalent wavevectors together. The modes nearest Γ also stand for the longer waves that the mesh misses, so their shares, and those of the lowest frequencies, depend on the mesh.", "Tunnelling between branches is in the conductivity, and is left out of the shares of the heat and of the medians.", "The 4f levels of Tb, which scatter phonons and hold heat in a real crystal, are left out.", "Wavevectors q are in the reciprocal axes of the conventional cell.", "Our tests of these vibrations against measurement had no crystal with a partly filled 4f shell in the core.", "The remaining notes are on the crystal's structure and ground state.", "Tb is calculated as trivalent, with its 4f electrons held in the core, so their moment and levels are left out. Its PAW file is pslibrary's, regenerated with an added f projector that was set by agreement with VASP.", "Tb's filled 4f level can really lie above the anions' bands, and narrow the gap greatly.", "The gap in r²SCAN is usually too narrow, unless a real 4f level lies inside it."], "structure": {"origin_choice": 2, "cell": {"a": 7.157, "c": 6.291}, "sites": [["Tb", "4a", 0, 0.75, 0.125], ["V", "4b", 0, 0.25, 0.375], ["O", "16h", 0, 0.0667, 0.2015]], "relaxed_in": "r²SCAN", "starting_structure": "a measured one from the Crystallography Open Database"}, "values": {"conductivity_W_per_m_K": 8.6, "conductivity_by_axis_W_per_m_K": {"a": 7.9, "b": 7.9, "c": 10}, "isotopically_pure_conductivity_W_per_m_K": 8.6, "conductivity_in_100_nm_grains_W_per_m_K": 5.7, "conductivity_by_axis_within_one_100_nm_grain_W_per_m_K": {"a": 5.2, "b": 5.2, "c": 6.8}, "frequency_below_which_heat_is_carried_in_100_nm_grains_cm-1": {"50%": 75, "90%": 283}, "percent_of_heat_by_the_lowest_three_branches_in_100_nm_grains": 71, "lattice_thermal_diffusivity_mm2_per_s": 3.7, "isochoric_heat_capacity_MJ_per_m3_K": 2.29, "heat_carriers": {"median_free_path_nm": 40, "median_speed_km_per_s": 3.1, "median_lifetime_ps": 12, "percent_of_heat_capacity_that_carries_half_the_heat": 1.4}, "frequency_below_which_heat_is_carried_cm-1": {"50%": 64, "90%": 163}, "percent_of_heat_by_frequency_cm-1": {"0 to 50": 31, "50 to 100": 46, "100 to 150": 10, "150 to 200": 5, "200 to 250": 1, "250 to 300": 1, "300 to 350": 3, "over 350": 4}, "percent_of_heat_by_branch": {"1": 36, "2": 26, "3": 19, "4": 1, "5": 2, "6": 3, "7 to 36": 14}, "modes_that_carry_the_most_heat": [{"branch": 3, "at": "q = (1/7, 0, 1/7)", "equivalent_wavevectors": 8, "frequency_cm-1": 66, "speed_km_per_s": 6.5, "lifetime_ps": 16, "percent_of_heat": 3.9}, {"branch": 1, "at": "q = (1/7, 0, 0)", "equivalent_wavevectors": 4, "frequency_cm-1": 11, "speed_km_per_s": 1.7, "lifetime_ps": 370, "percent_of_heat": 3.3}, {"branch": 3, "at": "q = (1/7, 0, 0)", "equivalent_wavevectors": 4, "frequency_cm-1": 44, "speed_km_per_s": 6.4, "lifetime_ps": 26, "percent_of_heat": 3.2}, {"branch": 1, "at": "q = (1/7, 0, 1/7)", "equivalent_wavevectors": 8, "frequency_cm-1": 25, "speed_km_per_s": 2.7, "lifetime_ps": 64, "percent_of_heat": 2.7}, {"branch": 2, "at": "q = (1/7, 0, 0)", "equivalent_wavevectors": 4, "frequency_cm-1": 19, "speed_km_per_s": 2.9, "lifetime_ps": 98, "percent_of_heat": 2.6}, {"branch": 3, "at": "q = (1/7, 1/7, 1/7)", "equivalent_wavevectors": 8, "frequency_cm-1": 72, "speed_km_per_s": 6.0, "lifetime_ps": 13, "percent_of_heat": 2.4}, {"branch": 2, "at": "q = (1/7, 0, 1/7)", "equivalent_wavevectors": 8, "frequency_cm-1": 41, "speed_km_per_s": 4.1, "lifetime_ps": 23, "percent_of_heat": 2.3}, {"branch": 2, "at": "q = (2/7, 1/7, 0)", "equivalent_wavevectors": 8, "frequency_cm-1": 47, "speed_km_per_s": 5.2, "lifetime_ps": 19, "percent_of_heat": 2.2}], "heat_capacity_weighted_anharmonic_linewidth_percent_of_frequency": 2.1, "cubic_forces_at_classical_thermal_displacements_percent_of_harmonic": 14, "four_phonon_percent_of_heat_carrying_phonons_scattering": 6, "tunnelling_percent_of_conductivity": 4}, "ground_state": {"method": "r²SCAN", "program": "our DFT code", "energy_above_hull_meV_per_atom": 0, "magnetic_order_without_4f_moments": "none"}, "notes_on_the_results": {"notes": ["The conductivity would be 7% higher without four-phonon scattering, and 1% higher in the relaxation-time approximation.", "Our own correction for the longest sound waves, which phono3py's mesh samples poorly, gives 11% of the conductivity.", "The grains' walls are taken to scatter every phonon. The conductivity in grains includes 0.38 W/(m K) of tunnelling, which was calculated again with the walls' scattering added to the modes' widths. The values by axis within one grain include tunnelling.", "Tunnelling isn't calculated again for the mean values without four-phonon scattering and with one isotope of each element, but is held at 0.38 W/(m K).", "By the fitted force constants, the lowest optical mode at Γ is 90 cm⁻¹, moving the atoms mostly perpendicular to c, with 100% of its kinetic energy on O; and the lowest mode of the waves that double the cell, at the zone-boundary point q = (0, 0, 1), is 49 cm⁻¹, moving the atoms mostly perpendicular to c, with 64% of its kinetic energy on Tb, 19% on O and 17% on V. A mode can be low because its atoms are heavy, so these shares needn't show which atom is held most loosely.", "A separate calculation of its harmonic spectrum, by frozen waves, found no imaginary mode at its own wavevectors.", "The remaining notes are on the crystal's structure and ground state.", "An estimate puts this formula's other structure higher. It rests on a stored DFT result in our DFT code's r²SCAN+rVV10, shifted by a fit to the scale of our DFT code's r²SCAN. Only the shift depends on a structure that a learned potential relaxed."]}, "run_times": {"this_property": ["Drawing of randomly displaced supercells: 2 s on 4 vCPUs (AMD EPYC).", "Our DFT code, r²SCAN single point, 80 runs: from 6 s (36 atoms, 2×2×2 k-mesh) to 52 s (60 atoms, 4 k-points) on 4 vCPUs, summing to 25 min.", "Our DFT code, r²SCAN DFPT permittivity and Born charges with their ground state (12 atoms, 4×4×4 k-mesh): 78 s on 4 vCPUs (Intel Xeon 6975P-C).", "phono3py and FourPhonon, phonon Boltzmann transport with three-phonon scattering and randomly sampled four-phonon processes, after a fit of force constants to given forces (12 atoms, 686 three-phonon q-points): 2.3 min on 16 vCPUs (AMD EPYC).", "Together these used 2.3 vCPU-hours."]}}